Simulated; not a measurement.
{"formula": "CoPd2Al3", "space_group": "P4/mmm", "property": "orbital make-up of the electronic states", "method": {"name": "r²SCAN, with Löwdin's projections of the states", "program": "our DFT code", "known_error": "In our tests on 61 crystals, our DFT code and VASP agreed within 0.05 eV on a centre and 1 point on a share nine times in ten, but another choice of orbitals often changes a share by 10 to 60% of itself, and typically moves a centre by 0.1 eV, or by 0.3 for an early metal's d and 0.7 for a metal's p."}, "notes": ["Our DFT code projects the states on free atoms' orbitals, made orthogonal by Löwdin's method, and our own script averages over energy, so counts and shares are approximate.", "A shell's centre is the mean energy of the middle 80% of its filled states, over all its element's atoms, and its marks are the means around their 10% and 90% points. Its count includes its share of the bonds, so a formally empty shell has one too.", "Energies are from the Fermi level, and states are counted down to −12 eV, or −17 for Al 3p. A shell may have gaps between its marks, so its centre is a mean and needn't be a level. Weight in a distant band can pull a mark far out, and the centre too.", "Densities of states are of both spins, and are converged to about 5%, except beside narrow peaks and in dips. Those at the Fermi level are averaged over about 0.1 eV, so beside a steep edge they take in its tail.", "The rest of the states lies in shells that aren't named, such as most elements' outer s, or in no orbital, as between the atoms. Most metals' empty p shells aren't projected on, so their neighbours' counts and shares take in part of that weight.", "The remaining notes are on the crystal's structure and ground state.", "r²SCAN puts the magnetic metals Cr, Fe and Co too low in energy beside many of their compounds, so one that has been made can seem unstable, most of all where that element is among its competing phases.", "r²SCAN can give a metal moments that are too large, or that the real one lacks, and can choose the wrong order."], "structure": {"cell": {"a": 2.988, "c": 8.959}, "sites": [["Co", "1a", 0, 0, 0], ["Pd", "2g", 0, 0, 0.3292], ["Al", "1d", 0.5, 0.5, 0.5], ["Al", "2h", 0.5, 0.5, 0.1497]], "relaxed_in": "r²SCAN", "starting_structure": "a calculated one from the Alexandria database"}, "values": {"filled_shells": {"Co 3d": {"electrons_per_atom": 8.0, "centre_eV": -2.01, "lower_mark_eV": -3.9, "upper_mark_eV": -0.8}, "Pd 4d": {"electrons_per_atom": 9.4, "centre_eV": -4.28, "lower_mark_eV": -6.2, "upper_mark_eV": -2.4}, "Al 3p": {"electrons_per_atom": 2.2, "centre_eV": -4.38, "lower_mark_eV": -8.2, "upper_mark_eV": -1.0}}, "states_at_the_fermi_level_per_eV_per_atom": 0.33, "mean_states_per_eV_per_atom_in_ranges_from_the_fermi_level": {"−1.5 to 0 eV": 0.51, "−0.3 to 0 eV": 0.33, "0 to 0.3 eV": 0.34, "0 to 1.5 eV": 0.3}, "shares_at_the_fermi_level_percent": {"Al 3p": 37, "Co 3d": 23, "Pd 4d": 23, "the rest": 17}, "states_at_the_fermi_level_per_eV_per_atom_of_its_element": {"Co 3d": 0.46, "Pd 4d": 0.22, "Al 3p": 0.24}}, "ground_state": {"method": "r²SCAN", "program": "our DFT code", "energy_above_hull_meV_per_atom": 40, "magnetic_order": "antiferromagnetic"}, "notes_on_the_results": {"notes": ["Within 1.5 eV of the Fermi level the density of states, per eV and atom and averaged over about 0.1 eV, is highest (0.76) at −1.10 eV. Within 1.5 eV of the Fermi level it is lowest (0.23) at +0.70 eV."]}, "run_times": {"this_property": ["Our DFT code, r²SCAN single point with density of states (12 atoms, 432 k-points, 1,936-point k-mesh for the density of states, spin-polarised): 44 s on 16 vCPUs (AMD EPYC)."]}}